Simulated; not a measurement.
{"material": "Hf0.5Zr0.5O2 with Si on 6.25% of the cation sites, as a (001) film at 0% biaxial strain", "series": ["Fluorite oxides with 2 Si on cation sites, in a cell of 32 formula units, as a (001) film at 0% strain: the host changes", "Hf0.5Zr0.5O2 with 2 X on cation sites, in a cell of 32 formula units, as a (001) film at 0% strain: the element X changes", "Hf0.5Zr0.5O2 with n Si on cation sites, in a cell of 32 formula units, as a (001) film at 0% strain: the number n changes", "Hf0.5Zr0.5O2 with 2 Si on cation sites, in a cell of 32 formula units, as a (001) film: the strain changes"], "method": "Plane-wave PAW DFT in our DFT code, with static nuclei, in a neutral periodic cell of 32 formula units, Hf15Zr15Si2O64. Structures were searched with the learned potential PET-MAD, which also proposed the steps, and relaxed on r²SCAN+rVV10's forces at the k-point (¼, ¼, ¼). Values in r²SCAN, PBEsol and LDA are each relaxed again in that functional, on its own lattice, and HSE06's are single points on the r²SCAN+rVV10 structures. Energies, gaps and charges are taken on four k-points that include Γ, after a search for lower electronic states, which also tries spin in the main method, and in the others if the gap is narrow. A gap is between the last filled and the first empty level there, a defect's included. The smooth cutoff is centred at 570 eV, or 510 eV in HSE06. The film is a bulk cell with no surfaces, whose plane is held at this strain from the same composition's stress-free polar phase (positive is tensile). It can stretch and shear out of that plane. The polar phase's long axis is a, its polar and spacer layers alternate along b, and its polar axis is c. Space groups are those of the pure oxides. Each phase was tested for a plateau by relaxing its atoms further, towards 0.001 eV/Å, and then its cell if they moved, and any fall of over 0.5 meV per formula unit was kept. The cations are in one fixed quasi-random arrangement. Coordinations are Hoppe's effective ones, with their weighted bond lengths. The search for the tetragonal phase leans against forms in which Hf and Zr lose their eighth bond, and of two searches for a sevenfold phase, one that keeps it whole is preferred to one that half collapses. Each rival phase is clamped to the same plane, in the lowest of the orientations that fit it best. The polar phase has the film's named orientation, and is listed again in its own lowest one, which is the fair match for its rivals. Lattices are in the first one's axes. The orientations that are tried follow the pure phase's shape and symmetry, so with dopants or vacancies an untried one can lie lower. The other methods keep the main one's orientations, which needn't be their lowest, as the functionals differ in how far they favour a denser one. A phase that wasn't found may last in an orientation that fits less well. Two cells' levels are lined up by the mean electrostatic potential at their O atoms. There is no vibrational, surface or interface energy.", "known_errors": ["The checks against measurements give mean differences, for r²SCAN+rVV10 unless another method is named. Our marks were set beforehand. A value's is in brackets, and changes between compositions or stresses have to be within 50% of their size, with 80% going the right way.", "The polar phase's lattice constants, against measured ones of HfO2 with Ce, Y or Zr and of ZrO2: 0.6% off on 16 values (mark 1%). This met our marks.", "The HSE06 gap, against a film of Hf0.5Zr0.5O2: 6% too high on 1 value (mark 10%). This met our marks.", "The tetragonal phase's energy over the monoclinic's at 0 K, against the heats of that change in hot HfO2 and ZrO2: 28% too high on 2 values (mark 30%); the change is 98% off. This missed our marks.", "Whether the dopants with which one lab found a high remanent polarisation (Y, La, Sr, Ba, Nd, Sm and Er) favour polar over monoclinic HfO2, at 6.25%, more than those with a low one (Al, Ga, In, Mg, Co and Ni): 42 of 42 pairs go the right way. This met our marks. The order within either group wasn't tested.", "Which way HfO2's phases move with more Y, Sr, Ba, Mg or Ce, against experiment: 5 of 6 go the right way. This met our marks. The wrong one is Mg's.", "Other dopants weren't checked, nor the effects of vacancies or strain.", "VASP's r²SCAN+rVV10 differs by 6% on 23 energies (of 36 meV per formula unit on average).", "In undoped crystals, on 33 energies (of 47 meV per formula unit on average), the differences from the RPA are 6% for r²SCAN+rVV10, 33% for r²SCAN, 13% for PBEsol, 35% for LDA and 50% for HSE06.", "A doped cell's stress-free phases are searched twice, the second time harder. So a lower form may remain.", "Another quasi-random arrangement of the dopants changed 84 energies between phases by 24% on average, and 28 meV per formula unit at most."], "doubts": ["Some of these results are doubtful; see the notes after them."], "energy_over_the_monoclinic_phase_meV_per_formula_unit": {"antipolar orthorhombic (Pbca)": {"r²SCAN+rVV10": 49.9, "r²SCAN": 72.1, "PBEsol": 64.5, "LDA": 39.3, "HSE06": 78.5, "methods_agree_on_the_sign": "yes"}, "tetragonal (P4₂/nmc)": {"r²SCAN+rVV10": -9.9, "r²SCAN": 8.3, "PBEsol": 9.7, "LDA": -8.5, "HSE06": 15.2, "methods_agree_on_the_sign": "no"}, "best-oriented polar": {"r²SCAN+rVV10": 20.6, "r²SCAN": 35.5, "PBEsol": 33.8, "LDA": 17.6, "HSE06": 42.9, "methods_agree_on_the_sign": "yes"}}, "lowest_of_these": {"r²SCAN+rVV10": "tetragonal", "r²SCAN": "monoclinic", "PBEsol": "monoclinic", "LDA": "tetragonal", "HSE06": "monoclinic"}, "phases": {"polar orthorhombic (Pca2₁)": {"search": "PET-MAD relaxed 1 start, of which 0 kept this phase, and r²SCAN+rVV10 refined 1.", "not_found": "In r²SCAN+rVV10 it distorted past our own limits for counting it as that phase, or changed its variant. It ended 0.27 Å rms from the pure polar phase, with 3 atoms over 0.7 Å from its sites, and 27% of the way to the Pbcn phase. That end lies at +17.1 meV per formula unit from the monoclinic phase."}, "monoclinic (P2₁/c)": {"search": "PET-MAD relaxed 22 starts, of which 22 kept this phase, and r²SCAN+rVV10 refined 4.", "r²SCAN+rVV10": {"a_b_c_A": [5.294, 5.023, 5.171], "angles_deg": [90.1, 99.4, 90.0], "volume_per_cation_site_A3": 33.91, "by_element": {"Si": {"coordination": 4.6, "bond_A": 1.734, "bader_charge_e": 3.3}, "Hf": {"coordination": 6.5, "bond_A": 2.11, "bader_charge_e": 2.72}, "Zr": {"coordination": 6.5, "bond_A": 2.12, "bader_charge_e": 2.69}, "O": {"coordination": 3.1, "bond_A": 2.071, "bader_charge_e": -1.37}}, "mean_stress_in_the_plane_GPa": -5.2}, "r²SCAN": {"a_b_c_A": [5.32, 5.034, 5.185], "angles_deg": [90.2, 99.5, 90.0]}, "PBEsol": {"a_b_c_A": [5.283, 5.018, 5.172], "angles_deg": [90.1, 99.7, 90.0]}, "LDA": {"a_b_c_A": [5.227, 4.979, 5.135], "angles_deg": [90.1, 99.7, 90.0]}, "gap_eV": {"r²SCAN+rVV10": 4.48, "r²SCAN": 4.54, "PBEsol": 3.89, "LDA": 3.86, "HSE06": 5.63}}, "antipolar orthorhombic (Pbca)": {"search": "PET-MAD relaxed 26 starts, of which 26 kept this phase, and r²SCAN+rVV10 refined 4.", "r²SCAN+rVV10": {"a_b_c_A": [5.294, 5.023, 5.045], "angles_deg": [90.0, 89.5, 90.0], "volume_per_cation_site_A3": 33.54, "by_element": {"Si": {"coordination": 3.9, "bond_A": 1.679, "bader_charge_e": 3.26}, "Hf": {"coordination": 6.7, "bond_A": 2.138, "bader_charge_e": 2.73}, "Zr": {"coordination": 6.7, "bond_A": 2.149, "bader_charge_e": 2.69}, "O": {"coordination": 3.1, "bond_A": 2.082, "bader_charge_e": -1.37}}, "mean_stress_in_the_plane_GPa": 3.4}, "r²SCAN": {"a_b_c_A": [5.32, 5.034, 5.058], "angles_deg": [90.0, 89.4, 90.0]}, "PBEsol": {"a_b_c_A": [5.283, 5.018, 5.037], "angles_deg": [90.0, 89.5, 90.0]}, "LDA": {"a_b_c_A": [5.227, 4.979, 4.972], "angles_deg": [90.0, 90.3, 90.0]}, "gap_eV": {"r²SCAN+rVV10": 4.18, "r²SCAN": 4.2, "PBEsol": 3.63, "LDA": 3.56, "HSE06": 5.31}}, "tetragonal (P4₂/nmc)": {"search": "PET-MAD relaxed 25 starts, of which 25 kept this phase, and r²SCAN+rVV10 refined 3.", "r²SCAN+rVV10": {"a_b_c_A": [5.294, 5.023, 5.043], "angles_deg": [89.8, 86.3, 90.0], "volume_per_cation_site_A3": 33.46, "by_element": {"Si": {"coordination": 4.0, "bond_A": 1.667, "bader_charge_e": 3.31}, "Hf": {"coordination": 6.1, "bond_A": 2.11, "bader_charge_e": 2.73}, "Zr": {"coordination": 6.5, "bond_A": 2.142, "bader_charge_e": 2.69}, "O": {"coordination": 2.9, "bond_A": 2.069, "bader_charge_e": -1.38}}, "mean_stress_in_the_plane_GPa": 0.4, "rms_shift_from_the_pure_phase_A": 0.28, "share_of_Hf_and_Zr_with_eight_bonds_of_those_that_vacancies_allow": 0.47}, "r²SCAN": {"a_b_c_A": [5.32, 5.034, 5.055], "angles_deg": [89.8, 86.1, 90.0]}, "PBEsol": {"a_b_c_A": [5.283, 5.018, 5.04], "angles_deg": [89.8, 86.0, 90.0]}, "LDA": {"a_b_c_A": [5.227, 4.979, 4.998], "angles_deg": [89.8, 86.2, 90.0]}, "gap_eV": {"r²SCAN+rVV10": 4.71, "r²SCAN": 4.7, "PBEsol": 4.16, "LDA": 4.17, "HSE06": 5.87}}, "best-oriented polar": {"search": "PET-MAD relaxed 18 starts, of which 17 kept this phase, and r²SCAN+rVV10 refined 2.", "r²SCAN+rVV10": {"a_b_c_A": [5.294, 5.023, 5.03], "angles_deg": [89.8, 90.3, 90.0], "volume_per_cation_site_A3": 33.44, "by_element": {"Si": {"coordination": 4.8, "bond_A": 1.736, "bader_charge_e": 3.3}, "Hf": {"coordination": 6.4, "bond_A": 2.114, "bader_charge_e": 2.73}, "Zr": {"coordination": 6.5, "bond_A": 2.132, "bader_charge_e": 2.69}, "O": {"coordination": 3.0, "bond_A": 2.077, "bader_charge_e": -1.37}}, "mean_stress_in_the_plane_GPa": -0.8}, "r²SCAN": {"a_b_c_A": [5.32, 5.034, 5.042], "angles_deg": [89.7, 90.3, 90.0]}, "PBEsol": {"a_b_c_A": [5.283, 5.018, 5.024], "angles_deg": [90.0, 90.2, 90.0]}, "LDA": {"a_b_c_A": [5.227, 4.979, 4.965], "angles_deg": [90.8, 89.9, 90.0]}, "gap_eV": {"r²SCAN+rVV10": 4.5, "r²SCAN": 4.53, "PBEsol": 3.96, "LDA": 4.02, "HSE06": 5.64}}, "non-polar orthorhombic (Pbcn)": {"not_found": "It wasn't found without stress, so it wasn't tried as a film."}}, "r²SCAN+rVV10_structure_of_the_polar_start's_end": {"cell_A": [[10.588, 0.0, 0.0], [0.0, 10.046, 0.0], [-0.328, 0.061, 10.087]], "fractional_positions": {"Si": "0.0516 0.9578 0.9746; 0.2167 0.4912 0.2624", "Hf": "0.0121 0.0163 0.5091; 0.9828 0.2426 0.7667; 0.0092 0.5084 0.4878; 0.9890 0.7767 0.2663; 0.2609 0.2423 0.5049; 0.2564 0.7311 0.4787; 0.4801 0.2529 0.2554; 0.4789 0.2515 0.7576; 0.5335 0.5123 0.9974; 0.5081 0.5068 0.4939; 0.4823 0.7580 0.2574; 0.7293 0.0041 0.7575; 0.7624 0.2414 0.9992; 0.7650 0.2389 0.5071; 0.7804 0.7479 0.0036", "Zr": "0.9812 0.2383 0.2439; 0.0251 0.5103 0.0084; 0.9822 0.7392 0.7406; 0.2324 0.0155 0.2458; 0.2412 0.9971 0.7516; 0.2650 0.2552 0.0135; 0.2258 0.5074 0.7395; 0.2817 0.7239 0.0003; 0.5061 0.0102 0.9985; 0.5117 0.0143 0.5023; 0.4801 0.7383 0.7391; 0.7315 0.0190 0.2440; 0.7395 0.4945 0.2653; 0.7343 0.5111 0.7458; 0.7563 0.7455 0.4950", "O": "0.1426 0.1636 0.1404; 0.1110 0.1430 0.3863; 0.1404 0.1415 0.6391; 0.0803 0.0997 0.8949; 0.0745 0.4145 0.1917; 0.1837 0.4108 0.4162; 0.0643 0.4016 0.6581; 0.1687 0.3873 0.9030; 0.1990 0.5909 0.1209; 0.1107 0.6297 0.3515; 0.1269 0.6449 0.6105; 0.1176 0.6386 0.8723; 0.0652 0.9214 0.1355; 0.1501 0.8864 0.3888; 0.0702 0.9037 0.6709; 0.1818 0.8877 0.9216; 0.3858 0.1173 0.1327; 0.3564 0.1061 0.3816; 0.3873 0.1095 0.6327; 0.3457 0.1188 0.8825; 0.3134 0.3687 0.1936; 0.4291 0.3350 0.4367; 0.3151 0.3448 0.6766; 0.4326 0.3464 0.9380; 0.4402 0.6481 0.1010; 0.3445 0.5941 0.3460; 0.3756 0.6052 0.6065; 0.3693 0.5980 0.8635; 0.3155 0.8514 0.1676; 0.4136 0.8429 0.4249; 0.3104 0.8399 0.6561; 0.4218 0.8547 0.9011; 0.6285 0.1535 0.1235; 0.6115 0.1486 0.3753; 0.6364 0.1425 0.6265; 0.5981 0.1369 0.8739; 0.5688 0.4103 0.1814; 0.6742 0.4072 0.4380; 0.5609 0.4126 0.6768; 0.6806 0.4049 0.9147; 0.6857 0.6178 0.1135; 0.6056 0.6406 0.3673; 0.6283 0.6432 0.6170; 0.6180 0.6517 0.8700; 0.5676 0.9095 0.1707; 0.6658 0.9068 0.4198; 0.5649 0.9056 0.6724; 0.6819 0.9113 0.9340; 0.8738 0.1147 0.1264; 0.8626 0.1100 0.3781; 0.8897 0.1104 0.6267; 0.8382 0.1335 0.8588; 0.8290 0.3598 0.1604; 0.9145 0.3531 0.4116; 0.8200 0.3452 0.6757; 0.9327 0.3479 0.9309; 0.9435 0.6564 0.1111; 0.8641 0.6226 0.3649; 0.8814 0.6049 0.6159; 0.8673 0.6149 0.8728; 0.8178 0.8499 0.1848; 0.9193 0.8530 0.4385; 0.8126 0.8401 0.6778; 0.9361 0.8681 0.9132"}}, "notes_on_the_results": {"doubts": ["The cell that is listed as the monoclinic phase is strongly distorted, and lies 27% of the way to the tetragonal phase.", "The cell that is listed as tetragonal is so only on average. It has distorted with the cell's own period, and only 47% of the Hf and Zr that could have eight bonds keep them. An undistorted tetragonal phase would lie higher."]}, "run_times": ["one phase's search with PET-MAD, and its r²SCAN+rVV10 relaxations in our DFT code, 5 runs (96 atoms): 204 to 823 s each on 4 vCPUs (AMD EPYC).", "one phase's search with PET-MAD, and its r²SCAN+rVV10 relaxations in our DFT code, 5 runs (96 atoms): 282 to 672 s each on 8 vCPUs (AMD EPYC).", "tighter r²SCAN+rVV10 relaxations of the phases in our DFT code, 5 runs (96 atoms): 59 to 298 s each on 8 vCPUs (AMD EPYC, Intel Xeon).", "one phase's r²SCAN+rVV10 relaxations in our DFT code as a clamped film, with starts and steps from PET-MAD, 5 runs (96 atoms): 135 to 669 s each on 8 vCPUs (Intel Xeon).", "r²SCAN+rVV10 single points in our DFT code, with a search for lower electronic states and Bader charges (96 atoms): 1,628 s on 8 vCPUs (Intel Xeon).", "the phases, bands and saddle relaxed again in r²SCAN, in our DFT code, with steps from PET-MAD (96 atoms): 640 s on 8 vCPUs (Intel Xeon).", "tighter r²SCAN relaxations of the phases in our DFT code (96 atoms): 405 s on 8 vCPUs (Intel Xeon).", "r²SCAN single points in our DFT code, with a search for lower electronic states (96 atoms): 429 s on 8 vCPUs (Intel Xeon).", "the phases, bands and saddle relaxed again in PBEsol, in our DFT code, with steps from PET-MAD (96 atoms): 285 s on 8 vCPUs (Intel Xeon).", "tighter PBEsol relaxations of the phases in our DFT code (96 atoms): 212 s on 8 vCPUs (Intel Xeon).", "PBEsol single points in our DFT code, with a search for lower electronic states (96 atoms): 148 s on 8 vCPUs (Intel Xeon).", "the phases, bands and saddle relaxed again in LDA, in our DFT code, with steps from PET-MAD (96 atoms): 346 s on 8 vCPUs (Intel Xeon).", "tighter LDA relaxations of the phases in our DFT code (96 atoms): 849 s on 8 vCPUs (Intel Xeon).", "LDA single points in our DFT code, with a search for lower electronic states (96 atoms): 112 s on 8 vCPUs (Intel Xeon).", "HSE06 single points in our DFT code, with a search for lower electronic states (96 atoms): 943 s on 16 vCPUs (AMD EPYC)."]}